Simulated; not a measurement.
{"formula": "Nb3Fe8Ga", "space_group": "R3m", "property": "Bader charges", "method": {"name": "r²SCAN, with Bader's analysis of the density", "program": "our DFT code", "known_error": "In our tests on over 100 crystals, our DFT code's and VASP's mean charges of an element differed by 0.01 e in the median, and by about 0.3 e at most, in perchlorates, where our DFT code's match a calculation with all the electrons."}, "notes": ["Sites are numbered by element in the order of the structure's list, and are given only where an element's atoms differ by 0.05 e or more.", "A Bader charge is not an oxidation state: in a salt it's usually smaller, and in an alloy it also counts how the atoms share the space.", "Our own script averages the atoms' charges, and gives any maximum of the density on a bond between two like atoms of a non-metal or metalloid to those atoms.", "Electrons between the atoms, as in an electride, count as an atom's unless the density has a maximum there.", "The remaining notes are on the crystal's structure and ground state.", "r²SCAN puts the magnetic metals Cr, Fe and Co too low in energy beside many of their compounds, so one that has been made can seem unstable, most of all where that element is among its competing phases.", "r²SCAN can give a metal moments that are too large, or that the real one lacks, and can choose the wrong order."], "values": {"mean_charges_e": {"Nb": 0.92, "Fe": -0.34, "Ga": -0.04}, "charges_of_unlike_sites_e": {"Nb1": 0.95, "Nb2": 0.89, "Nb3": 0.91, "Fe1": -0.28, "Fe2": -0.39, "Fe3": -0.36, "Fe4": -0.32}, "mean_basin_volumes_Å3": {"Nb": 14.7, "Fe": 12.6, "Ga": 14.8}}, "structure": {"cell": {"a": 4.831, "c": 23.72}, "sites": [["Nb", "3a", 0, 0, 0], ["Nb", "3a", 0, 0, 0.1269], ["Nb", "3a", 0, 0, 0.505], ["Fe", "3a", 0, 0, 0.3146], ["Fe", "3a", 0, 0, 0.8146], ["Fe", "9b", 0.1668, 0.8332, 0.3976], ["Fe", "9b", 0.1672, 0.8328, 0.8982], ["Ga", "3a", 0, 0, 0.6282]], "relaxed_in": "r²SCAN", "starting_structure": "a calculated one from the Alexandria database"}, "ground_state": {"method": "r²SCAN", "program": "our DFT code", "energy_above_hull_meV_per_atom": 62, "magnetic_order": "ferrimagnetic"}, "run_times": {"this_property": ["Our DFT code, r²SCAN single point with Bader charges (12 atoms, 784 k-points, spin-polarised): 2.0 min on 16 vCPUs (Intel Xeon)."]}}